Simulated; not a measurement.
{"formula": "Rb3Ti3Te11", "space_group": "P2_1/c", "property": "a calculation that gave no result", "of": {"calculation": "a fit to the energies of spin orders", "settings": {"transition": "Néel"}}, "method": {"name": "a fit to the energies of spin orders, for the crystal as relaxed in r²SCAN+rVV10", "program": "The DFT code for the ground state"}, "notes": ["The remaining notes are on the crystal's structure and ground state.", "Without a U, the gap in r²SCAN+rVV10 of a compound with moments on an open d shell can be several times too narrow.", "r²SCAN+rVV10 can choose the wrong magnetic order, or give one to a crystal that really has none."], "caution": "Some of these results are doubtful; see the notes after them.", "structure": {"cell": {"a": 10.624, "b": 15.106, "c": 17.771, "beta": 123.65}, "sites": [["Rb", "4e", 0.0726, 0.0266, 0.1463], ["Rb", "4e", 0.2104, 0.6214, 0.9428], ["Rb", "4e", 0.4262, 0.1109, 0.8759], ["Ti", "4e", 0.1499, 0.7002, 0.1824], ["Ti", "4e", 0.1616, 0.216, 0.9785], ["Ti", "4e", 0.4541, 0.1879, 0.175], ["Te", "4e", 0.0563, 0.2089, 0.8038], ["Te", "4e", 0.0841, 0.1055, 0.4736], ["Te", "4e", 0.0926, 0.5328, 0.2246], ["Te", "4e", 0.1381, 0.693, 0.5508], ["Te", "4e", 0.1891, 0.2157, 0.6327], ["Te", "4e", 0.2856, 0.0598, 0.0435], ["Te", "4e", 0.3286, 0.6644, 0.3719], ["Te", "4e", 0.3568, 0.6593, 0.7361], ["Te", "4e", 0.3548, 0.5657, 0.1907], ["Te", "4e", 0.4134, 0.1491, 0.3142], ["Te", "4e", 0.4397, 0.2007, 0.5409]], "relaxed_in": "r²SCAN+rVV10", "starting_structure": "a measured one from the Crystallography Open Database"}, "ground_state": {"method": "r²SCAN+rVV10", "program": "dft", "energy_above_hull_meV_per_atom": 0, "magnetic_order": "antiferromagnetic", "kind_of_order_is_decided_in_this_method": false}, "notes_on_the_results": {"notes": ["Those differ slightly, which adds to the error of any difference between the runs, and can by itself fail a check.", "The calculation in r²SCAN+rVV10 gave no ordering temperature. The couplings were to be fitted to the energies of collinear orders. 9 runs were made, in cells of up to 136 atoms, of which 4 are left out, for moments that changed their sizes or directions. The k-meshes have 6 to 12 points. That leaves too few to fix the couplings, so there are no values. Spins that turn over or change size with their order don't follow a Heisenberg model.", "The remaining notes are on the crystal's structure and ground state.", "The magnetic order is undecided, since the lowest states are too close to rank with confidence.", "The ground state's band edges weren't searched for again with spin–orbit coupling, so its gap with that may be too wide."]}, "run_times": {"this_calculation": ["r²SCAN+rVV10 single point, 5 runs (spin-polarised): from 2.2 min (68 atoms, 12 k-points) to 5.7 min (136 atoms, 6 k-points) on 16 vCPUs (Intel Xeon), summing to 17 min.", "r²SCAN+rVV10 single point, 2 runs (68 atoms, 12 k-points, spin-polarised): 32 to 43 min each on 16 vCPUs (Intel Xeon).", "r²SCAN+rVV10 single point, 2 runs (136 atoms, 6 k-points, spin-polarised): 20 to 24 min each on 32 vCPUs (Intel Xeon).", "Together these used 48 vCPU-hours."]}}